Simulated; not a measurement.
{"formula": "HfRh5As", "space_group": "P4/mmm", "property": "orbital make-up of the electronic states", "method": {"name": "r²SCAN, with Löwdin's projections of the states", "program": "our DFT code", "known_error": "In our tests on 61 crystals, our DFT code and VASP agreed within 0.05 eV on a centre and 1 point on a share nine times in ten, but another choice of orbitals often changes a share by 10 to 60% of itself, and typically moves a centre by 0.1 eV, or by 0.3 for an early metal's d and 0.7 for a metal's p."}, "notes": ["Our DFT code projects the states on free atoms' orbitals, made orthogonal by Löwdin's method, and our own script averages over energy, so counts and shares are approximate.", "A shell's centre is the mean energy of the middle 80% of its filled states, over all its element's atoms, and its marks are the means around their 10% and 90% points. Its count includes its share of the bonds, so a formally empty shell has one too.", "Energies are from the Fermi level, and states are counted down to −12 eV, or −17 for Hf 5d, As 4s and As 4p. A shell may have gaps between its marks, so its centre is a mean and needn't be a level. Weight in a distant band can pull a mark far out, and the centre too.", "Densities of states are of both spins, and are converged to about 5%, except beside narrow peaks and in dips. Those at the Fermi level are averaged over about 0.1 eV, so beside a steep edge they take in its tail.", "The rest of the states lies in shells that aren't named, such as most elements' outer s, or in no orbital, as between the atoms. Most metals' empty p shells aren't projected on, so their neighbours' counts and shares take in part of that weight.", "These states are calculated without spin–orbit coupling, which would split Hf 5d."], "structure": {"cell": {"a": 3.956, "c": 6.814}, "sites": [["Hf", "1a", 0, 0, 0], ["Rh", "1c", 0.5, 0.5, 0], ["Rh", "4i", 0, 0.5, 0.2857], ["As", "1d", 0.5, 0.5, 0.5]], "relaxed_in": "r²SCAN", "starting_structure": "a calculated one from the Alexandria database"}, "values": {"filled_shells": {"Hf 5d": {"electrons_per_atom": 2.8, "centre_eV": -2.7, "lower_mark_eV": -4.6, "upper_mark_eV": -0.6}, "Rh 4d": {"electrons_per_atom": 8.2, "centre_eV": -2.49, "lower_mark_eV": -4.7, "upper_mark_eV": -0.7}, "As 4s": {"electrons_per_atom": 1.5, "centre_eV": -12.48, "lower_mark_eV": -12.9, "upper_mark_eV": -7.2}, "As 4p": {"electrons_per_atom": 3.4, "centre_eV": -4.93, "lower_mark_eV": -6.3, "upper_mark_eV": -1.3}}, "states_at_the_fermi_level_per_eV_per_atom": 0.64, "mean_states_per_eV_per_atom_in_ranges_from_the_fermi_level": {"−1.5 to 0 eV": 1.24, "−0.3 to 0 eV": 0.73, "0 to 0.3 eV": 0.75, "0 to 1.5 eV": 0.38}, "shares_at_the_fermi_level_percent": {"Rh 4d": 78, "Hf 5d": 5, "As 4p": 4, "As 4s": 1, "the rest": 12}, "states_at_the_fermi_level_per_eV_per_atom_of_its_element": {"Hf 5d": 0.24, "Rh 4d": 0.69, "As 4s": 0.066, "As 4p": 0.16}}, "ground_state": {"method": "r²SCAN", "program": "our DFT code", "energy_above_hull_meV_per_atom": 27, "magnetic_order": "none"}, "notes_on_the_results": {"notes": ["Within 1.5 eV of the Fermi level the density of states, per eV and atom and averaged over about 0.1 eV, is highest (1.78) at the lower end of that range. Within 1.5 eV of the Fermi level it is lowest (0.088) at +1.25 eV."]}, "run_times": {"this_property": ["Our DFT code, r²SCAN single point with density of states (7 atoms, 405 k-points, 2,890-point k-mesh for the density of states): 52 s on 4 vCPUs (AMD EPYC)."]}}